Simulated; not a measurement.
{"formula": "CsLi3Np2S6", "space_group": "C2/m", "property": "band gap", "method": {"name": "HSE06, without phonons or spin–orbit coupling", "program": "dft", "known_error": "We have no test on such magnets, and in our tests on four magnetic dioxides of actinides HSE06 missed the measured gap by 0.3 eV on average."}, "notes": ["HSE06's band edges were sought on its k-mesh, at points where the ground state's bands lie at or near their edges, and where its own levels pointed to a narrower gap. So a place that symmetry doesn't fix is usually taken from those bands, and is only rough.", "Spin–orbit coupling, which is left out, splits a partly filled f shell, and may change this gap markedly.", "Coordinates of k are in the reciprocal axes of the conventional cell.", "The remaining notes are on the crystal's structure and ground state.", "A partly filled 5f shell has several states in r²SCAN, and a calculation can end in one that is up to 0.1 eV per atom above the lowest, with another gap and another ranking of the magnetic orders.", "The ground state's moments on neptunium are the spins alone, without the orbital moments that spin–orbit coupling brings. The real moments on neptunium, and their order, may be quite different, or they may vanish.", "r²SCAN puts the filled 5f levels of neptunium too high and the empty ones too low, so the real gap may be much wider than r²SCAN's.", "r²SCAN+rVV10 can choose the wrong magnetic order, or give one to a crystal that really has none."], "caution": "The crystal's structure or ground state is in some doubt; see the notes after the results.", "values": {"band_gap_eV": 2.06, "gap_type": "indirect", "valence_top_at": "zone-boundary point k = (0, 0, 0.5)", "conduction_bottom_at": "near k = (0, 0.3, 0.08)", "least_direct_gap_eV": 2.16, "least_direct_gap_at": "zone-boundary point k = (0, 0, 0.5)", "band_gap_with_spin_orbit_eV": null}, "structure": {"cell": {"a": 15.717, "b": 4.019, "c": 9.773, "beta": 96.13}, "sites": [["Cs", "2a", 0, 0, 0], ["Li", "2c", 0, 0, 0.5], ["Li", "4i", 0.3574, 0, 0.2988], ["Np", "4i", 0.3291, 0, 0.6558], ["S", "4i", 0.1604, 0, 0.5431], ["S", "4i", 0.2096, 0, 0.1834], ["S", "4i", 0.4914, 0, 0.7029]], "relaxed_in": "r²SCAN+rVV10", "starting_structure": "a calculated one from the Alexandria database"}, "ground_state": {"method": "r²SCAN+rVV10", "program": "dft", "energy_above_hull_meV_per_atom": 101, "band_gap_eV": 0.91, "band_gap_with_spin_orbit_eV": 0.77, "magnetic_order": "antiferromagnetic", "kind_of_order_is_decided_in_this_method": false}, "notes_on_the_results": {"notes": ["HSE06 with spin–orbit coupling isn't set up here for magnets. The change that the coupling makes in r²SCAN+rVV10 would leave a gap of 1.92 eV, but what it does to this partly filled shell there needn't hold in HSE06.", "The remaining notes are on the crystal's structure and ground state.", "A run with spin–orbit coupling can settle in several states, so it was started both afresh and from the saved density of a run without the coupling. The start from the density gives the values with the coupling, since it ended 122 meV per Np atom below the fresh start, which had a gap of 0.76 eV. These starts can't rule out a still lower state. Each run that read the density was on the DFT code, and its time includes a repeat of the run that saved it.", "The magnetic order is undecided, since the states that were compared may fill their orbitals differently."]}, "run_times": {"this_property": ["HSE06 single point with band energies, 2 runs (12 atoms, 30 k-points, bands at 6 k-points, spin-polarised): 9.2 to 22 min each on 16 vCPUs (Intel Xeon).", "PBEsol+U single point, 2 runs (12 atoms, 10 k-points, spin-polarised): 21 to 37 s each on 4 vCPUs (Intel Xeon).", "PBEsol+U search for the lowest filling of the orbitals (12 atoms, 10 k-points, spin-polarised, light settings): 1.8 min on 4 vCPUs (Intel Xeon).", "Together these used 8.6 vCPU-hours."]}}